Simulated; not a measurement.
{"formula": "Fe3Rh12Ga", "space_group": "P4/mmm", "property": "electric field gradients and quadrupole couplings", "method": {"name": "r²SCAN", "program": "dft", "known_error": "In our tests on 74 crystals, none a known magnet or with a U, 83 quadrupole couplings lay typically 10% from the measured ones, but small ones can be far off, and in four salts with nearly degenerate d orbitals Fe's Mössbauer splittings were mostly 1.6 to 3 times too large."}, "notes": ["The gradients are for atoms at rest. Vzz is the tensor's principal value of largest size. A coupling is the size of eQVzz/h, for the isotope's tabulated quadrupole moment Q (Stone, IAEA, INDC(NDS)-0833, 2021). A site's number counts its element's sites in the structure's order.", "The gradients are those of the magnetic state, whose order, uneven filling of the orbitals or slight distortion can give a site a gradient or an asymmetry that the structure's symmetry forbids. Where it makes a site's atoms differ, the largest is given. An NQR line leaves out the hyperfine field of that order, which would split it.", "The remaining notes are on the crystal's structure and ground state.", "r²SCAN puts the magnetic metals Cr, Fe and Co too low in energy beside many of their compounds, so one that has been made can seem unstable, most of all where that element is among its competing phases.", "r²SCAN can give a metal moments that are too large, or that the real one lacks, and can choose the wrong order."], "values": {"sites": {"Fe1": {"Vzz_1e21_V_per_m2": -0.47, "asymmetry": 0.0}, "Fe2": {"Vzz_1e21_V_per_m2": -0.16, "asymmetry": 0.0}, "Rh1": {"Vzz_1e21_V_per_m2": -0.64, "asymmetry": 0.0}, "Rh2": {"Vzz_1e21_V_per_m2": -2.61, "asymmetry": 0.0}, "Rh3": {"Vzz_1e21_V_per_m2": -0.93, "asymmetry": 0.0}, "Rh4": {"Vzz_1e21_V_per_m2": -1.22, "asymmetry": 0.31}, "Rh5": {"Vzz_1e21_V_per_m2": -1.56, "asymmetry": 0.2}, "Ga": {"Vzz_1e21_V_per_m2": 0.21, "asymmetry": 0.0, "Vzz_axis": "along c", "isotope": "69Ga", "quadrupole_coupling_size_MHz": 0.861, "highest_NQR_line_MHz": 0.43}}}, "structure": {"cell": {"a": 3.791, "c": 15.067}, "sites": [["Fe", "1a", 0, 0, 0], ["Fe", "2g", 0, 0, 0.2519], ["Rh", "1c", 0.5, 0.5, 0], ["Rh", "1d", 0.5, 0.5, 0.5], ["Rh", "2h", 0.5, 0.5, 0.2481], ["Rh", "4i", 0, 0.5, 0.1244], ["Rh", "4i", 0, 0.5, 0.3727], ["Ga", "1b", 0, 0, 0.5]], "relaxed_in": "r²SCAN", "starting_structure": "a calculated one from the Alexandria database"}, "ground_state": {"method": "r²SCAN", "program": "dft", "energy_above_hull_meV_per_atom": 47, "magnetic_order": "ferrimagnetic"}, "notes_on_the_results": {"notes": ["By Löwdin's projections, Ga's p orbital along the axis of Vzz holds 0.81 electrons, and the two across it 0.77 each on average. These counts move charge from anions to cations, so they compare only between sites with like neighbours, and to about 0.03 electron. In our tests an imbalance of under 0.2 electron followed the gradient poorly.", "At Fe1, Fe2, Rh1, Rh2, Rh3, Rh4 and Rh5, a coarser mesh of k-points may change the gradient by up to a quarter, or by 0.04 × 10²¹ V/m² where it is small."]}, "run_times": {"this_property": ["r²SCAN single point with electric field gradients, 2 runs (16 atoms, spin-polarised): 77 s (392 k-points) and 1.9 min (864 k-points) on 16 vCPUs (Intel Xeon).", "r²SCAN single point (16 atoms, 1,296 k-points, spin-polarised): 3.0 min on 16 vCPUs (Intel Xeon).", "Together these used 1.7 vCPU-hours."]}}